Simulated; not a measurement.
{"material": "β-Al₀.₅In₀.₂₅Ga₁.₂₅O₃/β-Ga₂O₃ on β-Ga₂O₃(001)", "family": "junctions of β-Ga₂O₃'s alloys", "design": {"substrate": "beta-Ga2O3", "face": "001", "first": "beta-Al0.5In0.25Ga1.25O3", "second": "beta-Ga2O3"}, "junction": "β-Al₀.₅In₀.₂₅Ga₁.₂₅O₃/β-Ga₂O₃ on β-Ga₂O₃(001)", "structure": "β-gallia", "substrate": "β-Ga₂O₃", "face": "(001)", "method": {"program": "dft", "version": "0.2.0 for most permittivities and relaxations of superlattices", "settings": "PAW at 520 eV. Each layer is relaxed in r²SCAN as a strained bulk crystal. Its band edges are those of a dielectric-dependent hybrid, which is PBE0 with its share of exact exchange set once to the inverse of the layer's electronic permittivity in r²SCAN. r²SCAN adds the shifts from a finer k-mesh and from spin–orbit coupling. The potentials at the atoms of an r²SCAN superlattice line up the two layers, whose middles are held while the interfaces relax, and the barriers are the mean of its two interfaces'."}, "check_against_measurements": {"summary": "The barrier for electrons was compared with 10 measured junctions of β-(Al,Ga)₂O₃ on β-Ga₂O₃ (Bhuiyan et al., 2020, 2021 and 2023; Wakabayashi et al., 2018), each a valence offset from photoemission plus measured gaps, with up to 52% Al, which was rounded to eighths. Its mean error was 0.07 eV in a value and 0.12 eV in a change between two junctions, but nine of the ten come from one laboratory and are uncertain by 0.15 to 0.2 eV, and four are on (100), which isn't offered here since its calculated value depends by up to 0.2 eV on where the alloy's cell is cut. The barrier for holes, on which the type of alignment rests, failed its check, and the face's effect, alloys with In or more Al, other substrates and the gaps are unchecked.", "properties": {"barrier for electrons": {"bar": "met", "least_change_taken_as_resolved": "0.2 eV"}}, "failed": {"barrier for holes": "an error in a change of 0.133 eV, against a bar of 0.06 and 0.125 for predicting no change"}}, "warnings": "An alloy is one small ordered cell, the interfaces are undoped, and the atoms don't vibrate. Whether a layer could be grown, or would relax its strain, separate or take another structure, is untested.", "definitions": "The barrier for electrons is the second layer's conduction edge less the first's, and that for holes is the first's valence edge less the second's. Of the four methods, the last is the result, and the only one that the check against measurements speaks of. The substrate only sets the lattice in the plane. Strain is positive under tension, against a lattice that in an alloy is interpolated linearly between calculated ones.", "barriers_from_the_first_layer_into_the_second_eV": {"r²SCAN": {"electrons": -0.181, "holes": 0.153}, "HSE06": {"electrons": -0.137, "holes": 0.155}, "dielectric-dependent hybrid": {"electrons": -0.185, "holes": 0.067}, "that hybrid with spin–orbit coupling": {"electrons": -0.185, "holes": 0.067}}, "calculated_alignment": "between straddling and staggered, as one barrier is under 0.1 eV", "layers": [{"material": "β-Al₀.₅In₀.₂₅Ga₁.₂₅O₃", "is_an_ordered_model_of_an_alloy": true, "strains_along_the_cell_vectors_in_the_plane_percent": [-0.57, -0.49], "principal_strains_in_the_plane_percent": [-0.57, -0.49], "strain_along_the_growth_percent": 0.54, "mean_bonds_A": {"In–O": 2.132, "Al–O": 1.954, "Ga–O": 1.995, "Ga–O in tetrahedra": 1.845}, "electronic_permittivity_r2scan": 3.6, "share_of_exact_exchange": 0.278, "orbitals_of_the_edges_r2scan": {"valence": {"O 2p": 0.982, "Ga 3d": 0.009}, "conduction": {"O 2s": 0.294, "O 2p": 0.065, "In 5s": 0.137, "Al 3s": 0.076, "Ga 4s": 0.414, "Ga 4p": 0.009}}, "gap_eV": {"r²SCAN": 3.051, "HSE06": 4.152, "dielectric-dependent hybrid": 5.158, "that hybrid with spin–orbit coupling": 5.159}, "structure_before_relaxing_A": {"symbols": ["O", "O", "O", "O", "O", "O", "O", "O", "O", "O", "O", "O", "In", "Al", "Ga", "Al", "Ga", "Ga", "Ga", "Ga"], "cell": [[12.254, 0.0, 0.0], [0.0, 3.039, 0.0], [-1.350097, 0.0, 5.674144]], "positions": [[1.873399, 0.0, 0.624156], [8.000399, 1.5195, 0.624156], [5.731009, 0.0, 1.458255], [11.858009, 1.5195, 1.458255], [9.544065, 0.0, 2.479601], [3.417065, 1.5195, 2.479601], [1.359837, 0.0, 3.194543], [7.486837, 1.5195, 3.194543], [5.172894, 0.0, 4.215889], [-0.954106, 1.5195, 4.215889], [9.030503, 0.0, 5.049988], [2.903503, 1.5195, 5.049988], [7.663709, 0.0, 1.781681], [1.536709, 1.5195, 1.781681], [3.240193, 0.0, 3.892463], [9.367193, 1.5195, 3.892463], [10.87437, 0.0, 1.163199], [4.74737, 1.5195, 1.163199], [0.029533, 0.0, 4.510944], [6.156533, 1.5195, 4.510944]]}, "structure_after_relaxing_A": {"symbols": ["O", "O", "O", "O", "O", "O", "O", "O", "O", "O", "O", "O", "In", "Al", "Ga", "Al", "Ga", "Ga", "Ga", "Ga"], "cell": [[12.254, 0.0, 0.0], [0.0, 3.039, 0.0], [-1.357495, 0.0, 5.686723]], "positions": [[1.833737, -0.0, 0.675448], [8.086877, 1.5195, 0.486516], [5.567085, -0.0, 1.373187], [11.932303, 1.5195, 1.487294], [9.687094, 0.0, 2.614732], [3.297608, 1.5195, 2.429981], [1.309746, -0.0, 3.155807], [7.592457, 1.5195, 3.369727], [5.117476, -0.0, 4.146553], [-0.941034, 1.5195, 4.277917], [9.189158, 0.0, 5.091398], [2.829021, 1.5195, 4.983509], [7.647793, 0.0, 1.826284], [1.483876, 1.5195, 1.797271], [3.184284, -0.0, 3.826205], [9.480741, 1.5195, 3.991919], [10.934995, -0.0, 1.208879], [4.576566, 1.5195, 1.082319], [0.049668, -0.0, 4.56058], [6.105603, 1.5195, 4.481702]]}}, {"material": "β-Ga₂O₃", "is_an_ordered_model_of_an_alloy": false, "strains_along_the_cell_vectors_in_the_plane_percent": [0.0, 0.0], "principal_strains_in_the_plane_percent": [0.0, 0.0], "strain_along_the_growth_percent": -0.01, "mean_bonds_A": {"Ga–O": 1.998, "Ga–O in tetrahedra": 1.844}, "electronic_permittivity_r2scan": 3.77, "share_of_exact_exchange": 0.265, "orbitals_of_the_edges_r2scan": {"valence": {"O 2p": 0.986, "Ga 4p": 0.005, "Ga 3d": 0.007}, "conduction": {"O 2s": 0.318, "O 2p": 0.009, "Ga 4s": 0.66, "Ga 4p": 0.012}}, "gap_eV": {"r²SCAN": 3.023, "HSE06": 4.17, "dielectric-dependent hybrid": 5.04, "that hybrid with spin–orbit coupling": 5.041}, "structure_before_relaxing_A": {"symbols": ["O", "O", "O", "O", "O", "O", "O", "O", "O", "O", "O", "O", "Ga", "Ga", "Ga", "Ga", "Ga", "Ga", "Ga", "Ga"], "cell": [[12.254, 0.0, 0.0], [0.0, 3.039, 0.0], [-1.386625, 0.0, 5.641077]], "positions": [[1.869381, 0.0, 0.620518], [7.996381, 1.5195, 0.620518], [5.721621, 0.0, 1.449757], [11.848621, 1.5195, 1.449757], [9.528103, 0.0, 2.465151], [3.401103, 1.5195, 2.465151], [1.339272, 0.0, 3.175926], [7.466272, 1.5195, 3.175926], [5.145753, 0.0, 4.19132], [-0.981247, 1.5195, 4.19132], [8.997993, 0.0, 5.020559], [2.870993, 1.5195, 5.020559], [7.65224, 0.0, 1.771298], [1.52524, 1.5195, 1.771298], [3.215135, 0.0, 3.869779], [9.342135, 1.5195, 3.869779], [10.866882, 0.0, 1.156421], [4.739882, 1.5195, 1.156421], [0.000493, 0.0, 4.484656], [6.127493, 1.5195, 4.484656]]}, "structure_after_relaxing_A": {"symbols": ["O", "O", "O", "O", "O", "O", "O", "O", "O", "O", "O", "O", "Ga", "Ga", "Ga", "Ga", "Ga", "Ga", "Ga", "Ga"], "cell": [[12.254, 0.0, 0.0], [0.0, 3.039, 0.0], [-1.386338, 0.0, 5.640738]], "positions": [[1.861229, -0.0, 0.615715], [7.988229, 1.5195, 0.615715], [5.726313, -0.0, 1.445238], [11.853313, 1.5195, 1.445238], [9.524832, -0.0, 2.462098], [3.397832, 1.5195, 2.462098], [1.34283, -0.0, 3.178639], [7.46983, 1.5195, 3.178639], [5.141349, -0.0, 4.1955], [-0.985651, 1.5195, 4.1955], [9.006433, -0.0, 5.025023], [2.879433, 1.5195, 5.025023], [7.636168, -0.0, 1.773907], [1.509168, 1.5195, 1.773907], [3.231494, -0.0, 3.866831], [9.358494, 1.5195, 3.866831], [10.86025, -0.0, 1.157464], [4.73325, 1.5195, 1.157464], [0.007411, -0.0, 4.483274], [6.134411, 1.5195, 4.483274]]}}], "superlattice": {"thicknesses_A": {"β-Al₀.₅In₀.₂₅Ga₁.₂₅O₃": 14.2, "β-Ga₂O₃": 14.1}, "atoms_held": [1, 4, 7, 10, 13, 16, 19, 21, 23, 25, 26, 28, 31, 34, 37, 39, 41, 44, 46, 48, 51, 53, 54, 56, 58, 60, 63, 66, 69, 72, 75, 78, 80, 82, 85, 88, 91, 93, 95, 98], "structure_before_relaxing_A": {"symbols": ["O", "O", "O", "O", "O", "O", "O", "O", "O", "O", "O", "O", "O", "O", "O", "O", "O", "O", "O", "O", "O", "O", "O", "O", "O", "O", "O", "O", "O", "O", "In", "In", "In", "Al", "Al", "Al", "Ga", "Ga", "Al", "Al", "Ga", "Ga", "Ga", "Ga", "Ga", "Ga", "Ga", "Ga", "Ga", "Ga", "O", "O", "O", "O", "O", "O", "O", "O", "O", "O", "O", "O", "O", "O", "O", "O", "O", "O", "O", "O", "O", "O", "O", "O", "O", "O", "O", "O", "O", "O", "Ga", "Ga", "Ga", "Ga", "Ga", "Ga", "Ga", "Ga", "Ga", "Ga", "Ga", "Ga", "Ga", "Ga", "Ga", "Ga", "Ga", "Ga", "Ga", "Ga"], "cell": [[12.254, 0.0, 0.0], [0.0, 3.039, 0.0], [5.394417, 0.0, 28.318652]], "positions": [[1.833737, 0.0, 0.675448], [12.730242, 0.0, 6.362171], [11.372747, 0.0, 12.048894], [8.086877, 1.5195, 0.486516], [6.729382, 1.5195, 6.173239], [5.371887, 1.5195, 11.859962], [5.567085, 0.0, 1.373187], [4.20959, 0.0, 7.05991], [2.852095, 0.0, 12.746633], [11.932303, 1.5195, 1.487294], [10.574808, 1.5195, 7.174017], [9.217313, 1.5195, 12.86074], [9.687094, 0.0, 2.614732], [8.329599, 0.0, 8.301455], [6.972104, 0.0, 13.988178], [3.297608, 1.5195, 2.429981], [1.940113, 1.5195, 8.116704], [12.836618, 1.5195, 13.803427], [1.309746, 0.0, 3.155807], [12.206251, 0.0, 8.84253], [7.592457, 1.5195, 3.369727], [6.234962, 1.5195, 9.05645], [5.117476, 0.0, 4.146553], [3.759981, 0.0, 9.833276], [11.312966, 1.5195, 4.277917], [9.955471, 1.5195, 9.96464], [9.189158, 0.0, 5.091398], [7.831663, 0.0, 10.778121], [2.829021, 1.5195, 4.983509], [13.725526, 1.5195, 10.670232], [7.647793, 0.0, 1.826284], [6.290298, 0.0, 7.513007], [4.932803, 0.0, 13.19973], [1.483876, 1.5195, 1.797271], [12.380381, 1.5195, 7.483994], [11.022886, 1.5195, 13.170717], [3.184284, 0.0, 3.826205], [1.826789, 0.0, 9.512928], [9.480741, 1.5195, 3.991919], [8.123246, 1.5195, 9.678642], [10.934995, 0.0, 1.208879], [9.5775, 0.0, 6.895602], [8.220005, 0.0, 12.582325], [4.576566, 1.5195, 1.082319], [3.219071, 1.5195, 6.769042], [14.115576, 1.5195, 12.455765], [12.303668, 0.0, 4.56058], [10.946173, 0.0, 10.247303], [6.105603, 1.5195, 4.481702], [4.748108, 1.5195, 10.168425], [10.028323, 0.0, 17.652892], [8.641985, 0.0, 23.29363], [3.901323, 1.5195, 17.652892], [14.768985, 1.5195, 23.29363], [13.893407, 0.0, 18.482415], [12.507069, 0.0, 24.123153], [7.766407, 1.5195, 18.482415], [6.380069, 1.5195, 24.123153], [5.437926, 0.0, 19.499275], [16.305588, 0.0, 25.140013], [11.564926, 1.5195, 19.499275], [10.178588, 1.5195, 25.140013], [10.896262, 0.0, 14.575078], [9.509924, 0.0, 20.215816], [8.123586, 0.0, 25.856554], [4.769262, 1.5195, 14.575078], [15.636924, 1.5195, 20.215816], [14.250586, 1.5195, 25.856554], [14.694781, 0.0, 15.591939], [13.308443, 0.0, 21.232677], [11.922105, 0.0, 26.873415], [8.567781, 1.5195, 15.591939], [7.181443, 1.5195, 21.232677], [5.795105, 1.5195, 26.873415], [6.305865, 0.0, 16.421462], [4.919527, 0.0, 22.0622], [15.787189, 0.0, 27.702938], [12.432865, 1.5195, 16.421462], [11.046527, 1.5195, 22.0622], [9.660189, 1.5195, 27.702938], [15.803262, 0.0, 18.811084], [14.416924, 0.0, 24.451822], [9.676262, 1.5195, 18.811084], [8.289924, 1.5195, 24.451822], [12.784926, 0.0, 15.26327], [11.398588, 0.0, 20.904008], [10.01225, 0.0, 26.544746], [6.657926, 1.5195, 15.26327], [5.271588, 1.5195, 20.904008], [16.13925, 1.5195, 26.544746], [6.773344, 0.0, 18.194641], [5.387006, 0.0, 23.835379], [12.900344, 1.5195, 18.194641], [11.514006, 1.5195, 23.835379], [9.560843, 0.0, 15.879713], [8.174505, 0.0, 21.520451], [6.788167, 0.0, 27.161189], [3.433843, 1.5195, 15.879713], [14.301505, 1.5195, 21.520451], [12.915167, 1.5195, 27.161189]]}, "structure_after_relaxing_A": {"symbols": ["O", "O", "O", "O", "O", "O", "O", "O", "O", "O", "O", "O", "O", "O", "O", "O", "O", "O", "O", "O", "O", "O", "O", "O", "O", "O", "O", "O", "O", "O", "In", "In", "In", "Al", "Al", "Al", "Ga", "Ga", "Al", "Al", "Ga", "Ga", "Ga", "Ga", "Ga", "Ga", "Ga", "Ga", "Ga", "Ga", "O", "O", "O", "O", "O", "O", "O", "O", "O", "O", "O", "O", "O", "O", "O", "O", "O", "O", "O", "O", "O", "O", "O", "O", "O", "O", "O", "O", "O", "O", "Ga", "Ga", "Ga", "Ga", "Ga", "Ga", "Ga", "Ga", "Ga", "Ga", "Ga", "Ga", "Ga", "Ga", "Ga", "Ga", "Ga", "Ga", "Ga", "Ga"], "cell": [[12.254, 0.0, 0.0], [0.0, 3.039, 0.0], [5.394417, 0.0, 28.318652]], "positions": [[1.82789, 0.0, 0.690895], [12.730242, 0.0, 6.362171], [11.387154, -0.0, 12.04611], [8.120817, 1.5195, 0.470115], [6.729382, 1.5195, 6.173239], [5.355691, 1.5195, 11.848986], [5.574671, 0.0, 1.415342], [4.20959, 0.0, 7.05991], [2.81272, -0.0, 12.728926], [11.932014, 1.5195, 1.473857], [10.574808, 1.5195, 7.174017], [9.232717, 1.5195, 12.863234], [9.68858, 0.0, 2.623715], [8.329599, 0.0, 8.301455], [6.942768, -0.0, 13.907683], [3.296168, 1.5195, 2.440644], [1.940113, 1.5195, 8.116704], [12.837277, 1.5195, 13.825378], [1.306265, 0.0, 3.158022], [12.206251, 0.0, 8.84253], [7.591524, 1.5195, 3.362936], [6.234962, 1.5195, 9.05645], [5.113059, 0.0, 4.163796], [3.759981, 0.0, 9.833276], [11.312505, 1.5195, 4.275992], [9.955471, 1.5195, 9.96464], [9.189158, 0.0, 5.091398], [7.834359, -0.0, 10.769203], [2.829021, 1.5195, 4.983509], [13.710638, 1.5195, 10.662838], [7.660543, -0.0, 1.80557], [6.290298, 0.0, 7.513007], [4.877948, -0.0, 13.171426], [1.483612, 1.5195, 1.807431], [12.380381, 1.5195, 7.483994], [11.04415, 1.5195, 13.169267], [3.186635, 0.0, 3.830873], [1.826789, 0.0, 9.512928], [9.474718, 1.5195, 3.992962], [8.123246, 1.5195, 9.678642], [10.92976, 0.0, 1.222736], [9.5775, 0.0, 6.895602], [8.236994, -0.0, 12.558414], [4.593136, 1.5195, 1.110282], [3.219071, 1.5195, 6.769042], [14.084937, 1.5195, 12.451249], [12.303668, 0.0, 4.56058], [10.950447, -0.0, 10.242286], [6.105603, 1.5195, 4.481702], [4.744815, 1.5195, 10.157504], [10.053424, 0.0, 17.662489], [8.641985, 0.0, 23.29363], [3.882571, 1.5195, 17.658976], [14.768985, 1.5195, 23.29363], [13.893407, 0.0, 18.482415], [12.512017, 0.0, 24.133421], [7.766407, 1.5195, 18.482415], [6.37567, 1.5195, 24.104859], [5.437926, 0.0, 19.499275], [16.319228, 0.0, 25.156455], [11.564926, 1.5195, 19.499275], [10.169806, 1.5195, 25.124109], [10.872909, -0.0, 14.527064], [9.509924, 0.0, 20.215816], [8.103323, -0.0, 25.84414], [4.775921, 1.5195, 14.701382], [15.636924, 1.5195, 20.215816], [14.273033, 1.5195, 25.846571], [14.658104, -0.0, 15.547344], [13.308443, 0.0, 21.232677], [11.882147, -0.0, 26.862215], [8.611905, 1.5195, 15.635085], [7.181443, 1.5195, 21.232677], [5.833838, 1.5195, 26.883947], [6.343711, 0.0, 16.441242], [4.919527, 0.0, 22.0622], [15.86586, 0.0, 27.750375], [12.422169, 1.5195, 16.409776], [11.046527, 1.5195, 22.0622], [9.581697, 1.5195, 27.653589], [15.803262, 0.0, 18.811084], [14.440615, 0.0, 24.454932], [9.676262, 1.5195, 18.811084], [8.270378, 1.5195, 24.449754], [12.738689, -0.0, 15.235724], [11.398588, 0.0, 20.904008], [9.980558, -0.0, 26.508817], [6.722475, 1.5195, 15.306052], [5.271588, 1.5195, 20.904008], [16.171431, 1.5195, 26.587448], [6.781646, 0.0, 18.211506], [5.387006, 0.0, 23.835379], [12.891741, 1.5195, 18.191428], [11.514006, 1.5195, 23.835379], [9.597181, 0.0, 15.885715], [8.174505, 0.0, 21.520451], [6.812925, 0.0, 27.214134], [3.373507, 1.5195, 15.9117], [14.301505, 1.5195, 21.520451], [12.894487, 1.5195, 27.084043]]}}, "run_times": ["r²SCAN relaxation of a strained layer in the DFT code (20 atoms): 33 s on 16 vCPUs (AMD EPYC).", "r²SCAN bands and permittivity of a strained layer in the DFT code (20 atoms): 156 s on 16 vCPUs (AMD EPYC).", "r²SCAN, HSE06, dielectric-dependent hybrid and spin–orbit levels of a strained layer in the DFT code (20 atoms): 87 s on 16 vCPUs (AMD EPYC).", "r²SCAN relaxation of a strained layer in the DFT code (20 atoms): 25 s on 16 vCPUs (AMD EPYC).", "r²SCAN bands and permittivity of a strained layer in the DFT code (20 atoms): 334 s on 16 vCPUs (AMD EPYC).", "r²SCAN, HSE06, dielectric-dependent hybrid and spin–orbit levels of a strained layer in the DFT code (20 atoms): 135 s on 16 vCPUs (Intel Xeon).", "r²SCAN relaxation of the superlattice (100 atoms): 153 s on 16 vCPUs (Intel Xeon)."]}